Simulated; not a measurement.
{"formula": "TiRh6In5", "space_group": "Cmmm", "property": "optical response and colour of a metal", "method": {"name": "r²SCAN", "program": "dft", "known_error": "In our tests on 21 metals, its reflectance near 633 nm missed the measured one by 4 percentage points in the median, but by 19 to 28 in copper, TiN and AuAl₂, and in an earlier test by 38 in VN."}, "notes": ["The spectrum is that of independent particles, without local fields or spin–orbit coupling. The free electrons' damping isn't calculated, but taken as 0.1 eV. The transitions between bands are smeared by 0.1 eV, and their lifetimes, which would smooth peaks and dips, are left out.", "A reflectance is a flat surface's at normal incidence, and the colour is that of its mirror reflection in daylight. They and ε are means over polarisations. The film is free-standing and has that mean ε, and the sunlight is AM1.5G. The sphere is far smaller than the wavelength, and a value for a range is a mean over photon energy.", "The lowest plasmon is taken as the first energy at which ε₁ rises through zero with an ε₂ under 2, or under 5 if that zero is sharp. The strongest peak of energy loss can lie far higher. Over 8 eV ε₁ often grazes zero, so the plasmon can be many eV wide, and another zero could have counted. Its energy hasn't been tested against measurement."], "structure": {"cell": {"a": 4.371, "b": 13.137, "c": 6.751}, "sites": [["Ti", "2a", 0, 0, 0], ["Rh", "4l", 0, 0.5, 0.2396], ["Rh", "8n", 0, 0.1633, 0.2446], ["In", "2d", 0, 0, 0.5], ["In", "4i", 0, 0.3345, 0], ["In", "4j", 0, 0.3341, 0.5]], "relaxed_in": "r²SCAN", "starting_structure": "a calculated one from the Alexandria database"}, "values": {"unscreened_plasma_energy_of_free_electrons_eV": 3.61, "least_unscreened_plasma_energy_over_polarisations_eV": 2.76, "polarisation_of_plasmon_and_onset": "along c", "lowest_plasmon_eV": 12.21, "interband_onset_eV": null, "reflectance_percent": {"450 nm": 55, "550 nm": 54, "633 nm": 52, "650 nm": 52}, "permittivity_at_633_nm": {"ε1": 6.4, "ε2": 23}, "interband_ε2": {"0.5 eV": 33, "0.75 eV": 23, "1 eV": 28, "1.25 eV": 28, "1.5 eV": 23, "2 eV": 23, "3 eV": 13, "5 eV": 7.5}, "colour_CIELAB": {"L*": 79, "a*": -2, "b*": 0, "C*": 2}, "sunlight_absorbed_by_an_opaque_piece_percent": 45, "daylight_through_a_10_nm_film_percent": 19, "width_of_hyperbolic_range_eV": 0.0, "absorption_of_a_small_sphere_in_water_um2_per_um3": {"400 to 700 nm": 14, "700 to 1350 nm": 4.8}, "mean_interband_ε2_from_800_to_2500_nm": 26}, "ground_state": {"method": "r²SCAN", "program": "dft", "energy_above_hull_meV_per_atom": 0, "magnetic_order": "none"}, "notes_on_the_results": {"notes": ["The free electrons' plasma energy is 3.61 eV (2.9 along a, 2.8 along b and 4.8 along c). The plasmon is given for light polarised along c, where the crystal conducts best. That polarisation's ε₁ first rises through zero at 0.91 eV, but with an ε₂ of 36 that is too damped to count as a plasmon. The lowest zero that is sharp, or has little loss, is the plasmon at 12.21 eV.", "For light polarised along c, the ε₂ of the transitions between bands is already over 1 at 0.3 eV, the lowest energy that is looked at, so no onset is given. A clear window, in which it stays under 1 just above the plasmon, is looked for only where the plasmon lies under 5 eV.", "At 633 nm, depending on the polarisation, it reflects 51% along a, 52% along b and 54% along c, a contrast of 3 points.", "The absorption of a small sphere of it in water has no strong, clear peak between 0.5 and 5 eV, but rises to 53 μm² per μm³ by 5 eV. The sphere's plasmon needs ε₁ near −3.5 and a small ε₂.", "From 3.75 eV to 6.17 eV, ε₁ is negative for one polarisation and positive for another, and that is the widest of several such stretches. But to count as hyperbolic it has to be larger in size than ε₂ in both, and no such range is 0.05 eV wide. Within that stretch it comes nearest at 4.76 eV, where ε is 0.23 + 7.9i along a, 1.1 + 8.0i along b and −1.2 + 8.1i along c."]}, "run_times": {"this_property": ["r²SCAN single point with independent-particle optics (12 atoms, 320 k-points, 80-point k-mesh for the optics, 185 bands, k·p interpolation between the k-points): 2.2 min on 4 vCPUs (AMD EPYC)."]}}